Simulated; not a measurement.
{"formula": "PbFeCr2F8", "space_group": "P-1", "property": "orbital make-up of the electronic states", "method": {"name": "r²SCAN+U (U = 2.5 eV on Fe and 1 eV on Cr), with Löwdin's projections of the states", "program": "our DFT code", "known_error": "In our tests on eleven compounds of Cr to Ni, VASP's U, which acts on other orbitals than our DFT code's, gave the d states 1 to 9 points more of the valence edge, in one made the lowest empty state another band's, and moved the d states' centre up by up to 0.4 eV and the anion's p down by up to 0.6 in the five where those were compared, while another choice of orbitals often changes a share by 10 to 60% of itself."}, "notes": ["Our DFT code projects the states on free atoms' orbitals, made orthogonal by Löwdin's method, and our own script averages over energy, so counts and shares are approximate.", "A shell's centre is the mean energy of the middle 80% of its filled states, over all its element's atoms, and its marks are the means around their 10% and 90% points. Its count includes its share of the bonds, so a formally empty shell has one too.", "What a shell has below the lowest energy that is counted, as in the 2s bands of N, O and F, is left out, so its count can be short.", "Energies are from the valence-band top, and states are counted down to −12 eV, or −17 for Pb 6s. A shell may have gaps between its marks, so its centre is a mean and needn't be a level. Weight in a distant band can pull a mark far out, and the centre too.", "The U lowers the filled states of the shell that it acts on and raises the empty ones, so these figures depend on its size.", "The shares of the highest filled and the lowest empty state are means over any states that are degenerate with them. Those within 0.3 eV can differ, since a flatter band nearby can outweigh that state.", "The rest of the states lies in shells that aren't named, such as most elements' outer s, or in no orbital, as between the atoms. Most metals' empty p shells aren't projected on, so their neighbours' counts and shares take in part of that weight.", "These states are calculated without spin–orbit coupling, which would split Pb 6p.", "The remaining notes are on the crystal's structure and ground state.", "In our tests on five chlorides and bromides, the gap in r²SCAN with a U was up to 1.5 eV too narrow. We have tested no fluoride, whose gap may be several eV too narrow.", "With spin–orbit coupling a gap in r²SCAN+U is usually too narrow, so it needn't be nearer the real one than the gap without.", "r²SCAN+U can choose the wrong magnetic order, or give one to a crystal that really has none."], "caution": "The crystal's structure or ground state is in some doubt; see the notes after the results.", "values": {"filled_shells": {"Pb 6s": {"electrons_per_atom": 1.9, "centre_eV": -6.81, "lower_mark_eV": -9.0, "upper_mark_eV": -3.0}, "Pb 6p": {"electrons_per_atom": 0.6, "centre_eV": -5.99, "lower_mark_eV": -6.9, "upper_mark_eV": -3.2}, "Fe 3d": {"electrons_per_atom": 6.1, "centre_eV": -3.65, "lower_mark_eV": -6.8, "upper_mark_eV": -0.7}, "Cr 3d": {"electrons_per_atom": 4.3, "centre_eV": -1.27, "lower_mark_eV": -5.9, "upper_mark_eV": -0.1}, "F 2p": {"electrons_per_atom": 5.7, "centre_eV": -5.47, "lower_mark_eV": -6.9, "upper_mark_eV": -3.9}}, "shares_within_0.3_eV_of_the_valence_band_top_percent": {"Cr 3d": 77, "F 2p": 9, "Fe 3d": 4, "Pb 6p": 1, "the rest": 8}, "shares_within_0.3_eV_of_the_conduction_band_bottom_percent": {"Pb 6p": 71, "F 2p": 8, "Cr 3d": 6, "Fe 3d": 1, "the rest": 14}, "shares_of_the_highest_filled_state_percent": {"Cr 3d": 70, "F 2p": 12, "Fe 3d": 11, "the rest": 7}, "shares_of_the_lowest_empty_state_percent": {"Pb 6p": 71, "F 2p": 7, "Cr 3d": 4, "the rest": 17}, "other_spins_edge_below_the_valence_band_top_eV": 2.32, "other_spins_edge_above_the_conduction_band_bottom_eV": 0.15, "top_and_bottom_have_opposite_spins": true}, "structure": {"cell": {"a": 4.429, "b": 5.032, "c": 7.584, "alpha": 84.54, "beta": 90.97, "gamma": 86.9}, "sites": [["Pb", "1a", 0, 0, 0], ["Fe", "1b", 0, 0, 0.5], ["Cr", "2i", 0.477, 0.4959, 0.2768], ["F", "2i", 0.1379, 0.7593, 0.3005], ["F", "2i", 0.1739, 0.7626, 0.7355], ["F", "2i", 0.3374, 0.259, 0.4798], ["F", "2i", 0.4304, 0.2719, 0.9354]], "relaxed_in": "r²SCAN+U (U = 2.5 eV on Fe and 1 eV on Cr)", "starting_structure": "a calculated one from the Alexandria database"}, "ground_state": {"method": "r²SCAN+U", "program": "our DFT code", "energy_above_hull_meV_per_atom": 93, "magnetic_order": "ferrimagnetic", "kind_of_order_is_decided_in_this_method": false}, "notes_on_the_results": {"notes": ["The remaining notes are on the crystal's structure and ground state.", "The crystal's relaxation moved far from the starting structure.", "The lowest calculated mixture of competing phases rests on the fitted energy of Fe, with which that metal's compounds are usually off by 0.1 eV for each of its atoms, and seldom by over 0.3. Alloys and other metal-rich compounds of Fe are left out in r²SCAN+U, and one of them might lower the mixture.", "The magnetic order is undecided, since the lowest states are too close to rank with confidence.", "The gap depends on the order: in r²SCAN+U and on the same k-points, another state, with opposed spins and no net moment, has a gap that is 0.14 eV wider.", "The electrons with a U may settle in several states, and this is the lowest that a search found in this cell."]}, "run_times": {"this_property": ["Our DFT code, r²SCAN+U single point with density of states (12 atoms, 120 k-points, 1,144-point k-mesh for the density of states, spin-polarised): 1.9 min on 16 vCPUs (Intel Xeon)."]}}